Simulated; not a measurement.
{"formula": "(NH4)2TiP4O13", "space_group": "P-1", "property": "band gap", "method": {"name": "HSE06, without phonons or spin–orbit coupling, but for the values that name the coupling", "program": "dft"}, "structure": {"cell": {"a": 5.052, "b": 7.901, "c": 14.753, "alpha": 83.38, "beta": 83.65, "gamma": 80.92}, "sites": [["N", "2i", 0.1795, 0.2377, 0.4943], ["N", "2i", 0.2392, 0.1659, 0.9658], ["H", "2i", 0.2377, 0.1146, 0.5247], ["H", "2i", 0.2141, 0.2454, 0.9068], ["H", "2i", -0.0134, 0.2851, 0.5201], ["H", "2i", 0.1894, 0.2348, 0.4251], ["H", "2i", 0.2678, 0.0396, 0.9509], ["H", "2i", 0.0646, 0.1855, 0.0093], ["H", "2i", 0.3202, 0.3095, 0.5088], ["H", "2i", 0.4032, 0.1876, 0.9962], ["Ti", "2i", 0.0473, 0.4417, 0.2395], ["P", "2i", 0.1812, 0.8311, 0.212], ["P", "2i", 0.1839, 0.9128, 0.6888], ["P", "2i", 0.3875, 0.7214, 0.8577], ["P", "2i", 0.4762, 0.5961, 0.344], ["O", "2i", 0.0235, 0.2107, 0.2992], ["O", "2i", 0.0237, 0.0996, 0.7046], ["O", "2i", 0.0643, 0.6774, 0.1866], ["O", "2i", 0.2263, 0.5832, 0.8367], ["O", "2i", 0.2218, 0.4661, 0.6647], ["O", "2i", 0.2328, 0.9645, 0.1376], ["O", "2i", 0.2897, 0.8011, 0.9444], ["O", "2i", 0.3254, 0.4589, 0.3147], ["O", "2i", 0.3141, 0.3518, 0.1459], ["O", "2i", 0.3465, 0.9266, 0.6001], ["O", "2i", 0.3617, 0.8699, 0.7727], ["O", "2i", 0.367, 0.6581, 0.4336], ["O", "2i", 0.4429, 0.754, 0.2619]], "relaxed_in": "r²SCAN+rVV10", "starting_structure": "a calculated one from the Materials Project"}, "values": {"band_gap_eV": 4.78, "gap_type": "direct", "valence_top_at": "Γ", "conduction_bottom_at": "Γ", "least_direct_gap_eV": 4.78, "band_gap_with_spin_orbit_eV": 4.78}, "ground_state": {"method": "r²SCAN+rVV10", "program": "dft", "energy_above_hull_meV_per_atom": 0, "band_gap_eV": 3.47, "magnetic_order": "none"}, "notes_on_the_results": {"notes": ["Spin–orbit coupling doesn't change the gap in r²SCAN on this structure, and so is taken not to change HSE06's."], "on_the_method": {"known_error": "In our tests on 35 oxides of early transition metals to which it gave over 4 eV, HSE06's gap was always wider than the measured one, mostly an edge of absorption, by 1.0 eV on average."}}, "run_times": {"this_property": ["HSE06 single point with band energies (56 atoms, 12 k-points, bands at 7 k-points): 47 s on 16 vCPUs (AMD EPYC).", "r²SCAN single point, 2 runs (56 atoms): 10 s (20 k-points) and 28 s (80 k-points) on 16 vCPUs (AMD EPYC).", "r²SCAN single point with band energies, 2 runs (56 atoms, 20 k-points): 9 s (bands at 15 k-points) and 35 s (bands at 70 k-points) on 16 vCPUs (AMD EPYC).", "r²SCAN+SOC single point with band energies (56 atoms, 20 k-points, with a search for the band edges over many further k-points): 22 s on 16 vCPUs (AMD EPYC).", "Together these used 40 vCPU-minutes.", "Of these, the runs added for a study of the band edges with spin–orbit coupling (methods run: r²SCAN, r²SCAN+SOC) used 28 vCPU-minutes.", "A calculation may also rest on runs that weren't added for it."]}}